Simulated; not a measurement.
{"formula": "Y3Mg9Rh2", "space_group": "Immm", "property": "optical response and colour of a metal", "method": {"name": "r²SCAN", "program": "dft", "known_error": "In our tests on 21 metals, its reflectance near 633 nm missed the measured one by 4 percentage points in the median, but by 19 to 28 in copper, TiN and AuAl₂, and in an earlier test by 38 in VN."}, "notes": ["The spectrum is that of independent particles, without local fields or spin–orbit coupling. The free electrons' damping isn't calculated, but taken as 0.1 eV. The transitions between bands are smeared by 0.1 eV, and their lifetimes, which would smooth peaks and dips, are left out.", "A reflectance is a flat surface's at normal incidence, and the colour is that of its mirror reflection in daylight. They and ε are means over polarisations. The film is free-standing and has that mean ε, and the sunlight is AM1.5G. The sphere is far smaller than the wavelength, and a value for a range is a mean over photon energy.", "The lowest plasmon is taken as the first energy at which ε₁ rises through zero with an ε₂ under 2, or under 5 if that zero is sharp. The strongest peak of energy loss can lie far higher. Over 8 eV ε₁ often grazes zero, so the plasmon can be many eV wide, and another zero could have counted. Its energy hasn't been tested against measurement."], "values": {"unscreened_plasma_energy_of_free_electrons_eV": 3.05, "least_unscreened_plasma_energy_over_polarisations_eV": 2.91, "polarisation_of_plasmon_and_onset": "none, as they are those of the mean ε", "lowest_plasmon_eV": 11.57, "interband_onset_eV": null, "reflectance_percent": {"450 nm": 56, "550 nm": 61, "633 nm": 65, "650 nm": 64}, "permittivity_at_633_nm": {"ε1": -9.5, "ε2": 14}, "interband_ε2": {"0.5 eV": 97, "0.75 eV": 56, "1 eV": 38, "1.25 eV": 27, "1.5 eV": 18, "2 eV": 13, "3 eV": 8.1, "5 eV": 5.4}, "plasmonic_quality_−ε1/ε2_at_633_nm": 0.7, "colour_CIELAB": {"L*": 82, "a*": 2, "b*": 5, "C*": 5}, "sunlight_absorbed_by_an_opaque_piece_percent": 33, "daylight_through_a_10_nm_film_percent": 34, "width_of_hyperbolic_range_eV": 0.0, "absorption_of_a_small_sphere_in_water_um2_per_um3": {"400 to 700 nm": 24, "700 to 1350 nm": 5.2}, "mean_interband_ε2_from_800_to_2500_nm": 42}, "structure": {"cell": {"a": 4.899, "b": 10.7, "c": 12.055}, "sites": [["Y", "2a", 0, 0, 0], ["Y", "4i", 0, 0, 0.3112], ["Mg", "2d", 0.5, 0, 0.5], ["Mg", "8l", 0, 0.2787, 0.1271], ["Mg", "8l", 0, 0.3614, 0.369], ["Rh", "4h", 0, 0.154, 0.5]], "relaxed_in": "r²SCAN", "starting_structure": "a calculated one from the Alexandria database"}, "ground_state": {"method": "r²SCAN", "program": "dft", "energy_above_hull_meV_per_atom": 98, "magnetic_order": "none"}, "notes_on_the_results": {"notes": ["The free electrons' plasma energy is 3.05 eV (3.1 along a, 2.9 along b and 3.1 along c). With the transitions between bands, the lowest plasmon lies at 11.57 eV, where the mean ε₁ rises through zero and ε₂, with the free electrons' part, is 0.41.", "The mean ε₂ of the transitions between bands is already over 1 at 0.3 eV, the lowest energy that is looked at, so no onset is given. A clear window, in which it stays under 1 just above the plasmon, is looked for only where the plasmon lies under 5 eV.", "At 633 nm, by axis, ε is −2.8 + 14i along a, −12 + 15i along b and −14 + 12i along c. Depending on the polarisation, it reflects 52% along a, 68% along b and 74% along c, a contrast of 22 points.", "The absorption of a small sphere of it in water has no strong, clear peak between 0.5 and 5 eV, but rises to 93 μm² per μm³ by 5 eV. The sphere's plasmon needs ε₁ near −3.5 and a small ε₂."]}, "run_times": {"this_property": ["r²SCAN single point with independent-particle optics (14 atoms, 192 k-points, 194 bands, k·p interpolation between the k-points): 2.5 min on 4 vCPUs (Intel Xeon)."]}}